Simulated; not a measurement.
{"formula": "Ba2Zn4Ge3Bi", "space_group": "P-4m2", "property": "electric field gradients and quadrupole couplings", "method": {"name": "r²SCAN", "program": "dft", "known_error": "In our tests on 74 crystals, 83 quadrupole couplings of various elements lay typically 10% from the measured ones, and within 25% four times in five, though small ones can be far off."}, "notes": ["The gradients are for atoms at rest. Vzz is the tensor's principal value of largest size. A coupling is the size of eQVzz/h, for the isotope's tabulated quadrupole moment Q (Stone, IAEA, INDC(NDS)-0833, 2021, and for Bi arXiv:2503.19488). A site's number counts its element's sites in the structure's order. The gradients are calculated with harder PAW data than usual, which can change the gradients at elements other than Bi by about a tenth.", "Spin–orbit coupling is left out, which can move the gradients at and beside Bi. In our tests it moved some heavy elements' by next to nothing, and Bi's in Bi₂Se₃ by over half."], "caution": "Some of these results are doubtful; see the notes after them.", "values": {"sites": {"Ba": {"Vzz_1e21_V_per_m2": 3.78, "asymmetry": 0.4, "isotope": "137Ba", "quadrupole_coupling_size_MHz": 21.6, "highest_NQR_line_MHz": 11.1}, "Zn1": {"Vzz_1e21_V_per_m2": -1.14, "asymmetry": 0.0, "isotope": "67Zn", "quadrupole_coupling_size_MHz": 3.37, "highest_NQR_line_MHz": 1.01}, "Zn2": {"Vzz_1e21_V_per_m2": -1.16, "asymmetry": 0.0, "isotope": "67Zn", "quadrupole_coupling_size_MHz": 3.44, "highest_NQR_line_MHz": 1.03}, "Zn3": {"Vzz_1e21_V_per_m2": -4.32, "asymmetry": 0.29, "isotope": "67Zn", "quadrupole_coupling_size_MHz": 12.8, "highest_NQR_line_MHz": 3.77}, "Ge1": {"Vzz_1e21_V_per_m2": -14.0, "asymmetry": 0.0, "isotope": "73Ge", "quadrupole_coupling_size_MHz": 66.5, "highest_NQR_line_MHz": 11.1}, "Ge2": {"Vzz_1e21_V_per_m2": 0.83, "asymmetry": 0.32, "isotope": "73Ge", "quadrupole_coupling_size_MHz": 3.94, "highest_NQR_line_MHz": 0.651}, "Bi": {"Vzz_1e21_V_per_m2": -58.0, "asymmetry": 0.0, "Vzz_axis": "along c", "isotope": "209Bi", "quadrupole_coupling_size_MHz": 592, "highest_NQR_line_MHz": 98.7}}}, "structure": {"cell": {"a": 4.666, "c": 10.687}, "sites": [["Ba", "2g", 0, 0.5, 0.2353], ["Zn", "1a", 0, 0, 0], ["Zn", "1b", 0.5, 0.5, 0], ["Zn", "2g", 0, 0.5, 0.6439], ["Ge", "1c", 0.5, 0.5, 0.5], ["Ge", "2g", 0, 0.5, 0.8779], ["Bi", "1d", 0, 0, 0.5]], "relaxed_in": "r²SCAN", "starting_structure": "a calculated one from the Alexandria database"}, "ground_state": {"method": "r²SCAN", "program": "dft", "energy_above_hull_meV_per_atom": 47, "magnetic_order": "none"}, "notes_on_the_results": {"notes": ["By Löwdin's projections, Bi's p orbital along the axis of Vzz holds 1.40 electrons, and the two across it 1.13 each on average. These counts move charge from anions to cations, so they compare only between sites with like neighbours, and to about 0.03 electron. In our tests such counts followed large changes of a gradient, but not always those of about 10%.", "At Ba, Zn1, Zn2, Zn3, Ge1 and Ge2, a coarser mesh of k-points may change the gradient by up to a quarter, or by 0.04 × 10²¹ V/m² where it is small."]}, "run_times": {"this_property": ["r²SCAN single point with electric field gradients (10 atoms, 1,690 k-points, 800 eV cutoff): 1.7 min on 16 vCPUs (AMD EPYC).", "r²SCAN single point with electric field gradients (10 atoms, 784 k-points, 800 eV cutoff): 4.0 min on 4 vCPUs (AMD EPYC).", "r²SCAN single point (10 atoms, 384 k-points): 44 s on 4 vCPUs (AMD EPYC).", "Together these used 47 vCPU-minutes."]}}